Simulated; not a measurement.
{"formula": "C21H13CdNO4", "space_group": "P-1", "property": "orbital make-up of the electronic states", "method": {"name": "r²SCAN+rVV10, with Löwdin's projections of the states", "program": "our DFT code", "known_error": "In our tests on 61 crystals, our DFT code and VASP agreed within 0.05 eV on a centre and 1 point on a share nine times in ten, but another choice of orbitals often changes a share by 10 to 60% of itself, and typically moves a centre by 0.1 eV, or by 0.3 for an early metal's d and 0.7 for a metal's p."}, "notes": ["Our DFT code projects the states on free atoms' orbitals, made orthogonal by Löwdin's method, and our own script averages over energy, so counts and shares are approximate.", "A shell's centre is the mean energy of the middle 80% of its filled states, over all its element's atoms, and its marks are the means around their 10% and 90% points. Its count includes its share of the bonds, so a formally empty shell has one too.", "What a shell has below the lowest energy that is counted, as in the 2s bands of N, O and F, is left out, so its count can be short.", "In our tests against measurement (in arXiv:1505.05245 and arXiv:2007.11150), r²SCAN put the d states of Zn and Cd 1.6 to 3.2 eV too high.", "Energies are from the valence-band top, and states are counted down to −12 eV, or −17 for Cd 4d. A shell may have gaps between its marks, so its centre is a mean and needn't be a level. Weight in a distant band can pull a mark far out, and the centre too.", "The shares of the highest filled and the lowest empty state are means over any states that are degenerate with them. Those within 0.3 eV can differ, since a flatter band nearby can outweigh that state.", "The rest of the states lies in shells that aren't named, such as most elements' outer s, or in no orbital, as between the atoms. Most metals' empty p shells aren't projected on, so their neighbours' counts and shares take in part of that weight.", "The remaining notes are on the crystal's structure and ground state.", "The gap in r²SCAN+rVV10 is typically 20 to 30% too narrow, by our tests."], "structure": {"cell": {"a": 7.675, "b": 10.469, "c": 11.573, "alpha": 111.43, "beta": 94.89, "gamma": 106.32}, "sites": [["N", "2i", 0.1622, 0.3448, 0.1148], ["H", "2i", 0.0319, 0.327, 0.3797], ["H", "2i", 0.0654, 0.4766, 0.2534], ["H", "2i", 0.1093, 0.0973, 0.2994], ["H", "2i", 0.1701, 0.2544, 0.718], ["H", "2i", 0.209, 0.9236, 0.1279], ["H", "2i", 0.2861, 0.2551, 0.9052], ["H", "2i", 0.317, 0.8608, 0.9281], ["H", "2i", 0.3002, 0.7251, 0.7247], ["H", "2i", 0.3776, 0.1502, 0.5907], ["H", "2i", 0.3605, 0.0296, 0.8175], ["H", "2i", 0.3636, 0.7241, 0.517], ["H", "2i", 0.4176, 0.9618, 0.3989], ["H", "2i", 0.4781, 0.6183, 0.3228], ["Cd", "2i", 0.2576, 0.5198, 0.0392], ["C", "2i", 0.0509, 0.1654, 0.6512], ["C", "2i", 0.0786, 0.0581, 0.5446], ["C", "2i", 0.079, 0.2915, 0.2914], ["C", "2i", 0.0998, 0.3773, 0.221], ["C", "2i", 0.1224, 0.1662, 0.2476], ["C", "2i", 0.126, 0.8418, 0.33], ["C", "2i", 0.1586, 0.7267, 0.2201], ["C", "2i", 0.1841, 0.1254, 0.1325], ["C", "2i", 0.2039, 0.2193, 0.0676], ["C", "2i", 0.2263, 0.9959, 0.0793], ["C", "2i", 0.2584, 0.0627, 0.5225], ["C", "2i", 0.281, 0.9579, 0.4177], ["C", "2i", 0.2683, 0.1823, 0.9534], ["C", "2i", 0.2868, 0.9613, 0.9673], ["C", "2i", 0.309, 0.0559, 0.9047], ["C", "2i", 0.3678, 0.5508, 0.8345], ["C", "2i", 0.3615, 0.6497, 0.6665], ["C", "2i", 0.3968, 0.6489, 0.5522], ["C", "2i", 0.4067, 0.5516, 0.7113], ["C", "2i", 0.4778, 0.5499, 0.4777], ["C", "2i", 0.4853, 0.4542, 0.6403], ["O", "2i", 0.0245, 0.6323, 0.1317], ["O", "2i", 0.2824, 0.6302, 0.8955], ["O", "2i", 0.324, 0.7265, 0.2213], ["O", "2i", 0.4181, 0.4647, 0.8739]], "relaxed_in": "r²SCAN+rVV10", "starting_structure": "a measured one from the Crystallography Open Database"}, "values": {"filled_shells": {"N 2p": {"electrons_per_atom": 3.6, "centre_eV": -4.3, "lower_mark_eV": -9.4, "upper_mark_eV": -1.0}, "H 1s": {"electrons_per_atom": 0.7, "centre_eV": -5.74, "lower_mark_eV": -9.8, "upper_mark_eV": -2.9}, "Cd 4d": {"electrons_per_atom": 10.0, "centre_eV": -6.43, "lower_mark_eV": -7.3, "upper_mark_eV": -4.8}, "C 2p": {"electrons_per_atom": 2.7, "centre_eV": -4.77, "lower_mark_eV": -9.5, "upper_mark_eV": -1.0}, "O 2p": {"electrons_per_atom": 4.8, "centre_eV": -3.12, "lower_mark_eV": -7.1, "upper_mark_eV": -0.7}}, "shares_within_0.3_eV_of_the_valence_band_top_percent": {"C 2p": 92, "O 2p": 4, "N 2p": 3, "the rest": 1}, "shares_within_0.3_eV_of_the_conduction_band_bottom_percent": {"C 2p": 81, "O 2p": 9, "N 2p": 6, "the rest": 4}, "shares_of_the_highest_filled_state_percent": {"C 2p": 91, "O 2p": 4, "N 2p": 4, "the rest": 1}, "shares_of_the_lowest_empty_state_percent": {"C 2p": 83, "O 2p": 9, "N 2p": 4, "the rest": 4}}, "ground_state": {"method": "r²SCAN+rVV10", "program": "our DFT code", "energy_above_hull_meV_per_atom": 168, "magnetic_order": "none"}, "run_times": {"this_property": ["Our DFT code, r²SCAN+rVV10 single point with density of states (80 atoms, 36 k-points, 288-point k-mesh for the density of states): 5.8 min on 16 vCPUs (AMD EPYC)."]}}